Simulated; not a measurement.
{"material": "amorphous SiO₂/largely crystalline HfO₂ with an oxide layer of 75% Y and 25% Mo", "family": "dipole layers between amorphous silica and largely crystalline hafnia", "design": {"dopant": "Y", "codopant": "Mo", "share": 25}, "added_cations_1e14_per_cm2": {"Mo": 1.81, "Y": 5.44}, "method": "Learned potentials made this structure. NEP89 quenched the two films, and PET-MAD relaxed them, and then, with every mass set to 25 u, melted the middle of the stack at 5000 K, held it at 3200 K for 4.5 ps, cooled it to 1400 K in 9 ps and then to 100 K, and relaxed it. r²SCAN at 500 eV (PAW, Γ point, dipole correction) then relaxed it for up to 12 steps, towards 0.12 eV/Å. Atoms tagged 0 stayed where the potentials put them, and those tagged 2 moved as one body. The undoped stacks' and crystalline oxides' values were calculated beforehand in the DFT code, with the same PAW files. A threshold shift is the vacuum step of a blank, which is the same stack with a layer of HfO₂, less this stack's.", "check_against_measurements": "This method missed its check: for six elements, differences between mean shifts were 0.32 V off, where 0.25 was allowed and predicting no change gives 0.44. That supports a large change's direction, and not its size. The other quantities are unchecked. No measured shift was compared for Mo. Measured with Y alone, in other stacks: −0.14 V for 0.1 nm of its oxide, and −0.22 V for 0.7 nm (Zheng et al., IEEE Transactions on Electron Devices, 2022).", "limits": "There is no silicon channel, gate metal or fixed charge, and the layer was put at the interface by hand. The potentials have no explicit long-range electrostatics. PET-MAD's energies favour large dipoles more than r²SCAN's do, so it probably exaggerates differences between layers. The slab's free faces can set its gap. The melt's height is fixed by an assumed volume for each oxide, which the added thickness mostly repeats.", "note": "This is one small glass. Its step scatters from glass to glass by 0.6 to 1.2 V, depending on the layer, so only the mean of many is a prediction. A state's shares are as the DFT code divides it among the atoms, and another division would give other shares.", "zero_of_the_shifts": "The blank only adds HfO₂ to HfO₂, which should shift nothing, yet its vacuum step lies 0.26 ± 0.05 V from that of the stack with no layer, for an unknown cause. So the zero of these shifts is unsure by about that much, and those from the blank were mostly more negative than the measured ones.", "threshold_shift_of_all_cells_V": {"mean": -0.419, "standard_error": 0.08, "cells": 128, "mean_from_the_stack_with_no_layer": -0.154}, "r2SCAN": {"vacuum_step_hafnia_less_silica_eV": -1.792, "slab_gap_eV": 2.509, "highest_filled_state_shares": {"O": 0.96, "Si": 0.03, "Hf": 0.0, "Y": 0.01, "Mo": 0.0}, "lowest_empty_state_shares": {"O": 0.36, "Si": 0.0, "Hf": 0.02, "Y": 0.02, "Mo": 0.59}, "threshold_shift_V": 0.364, "largest_force_left_eV_per_angstrom": 0.104, "dopants": {"Mo": {"effective_coordination_number": 4.03, "oxygen_bond_angstrom": 1.792, "share_of_its_oxygens_on_Si": 0.11, "share_of_its_oxygens_on_Hf": 0.33}, "Y": {"effective_coordination_number": 4.99, "oxygen_bond_angstrom": 2.256, "share_of_its_oxygens_on_Si": 0.43, "share_of_its_oxygens_on_Hf": 0.48}}, "Si_O_Si_bridges": 42, "oxygens_on_one_Si": 12, "O_O_bonds": 0}, "structure_from_the_learned_potentials": {"cell_angstrom": [10.5, 10.5, 30.0], "elements": "O Si Si Si O O O Si O O O Si Si O Si O Si Si Si O Si O O Si O O O Si Si O O O O O Si O O Si O O Si O O O O Si O O Si O O O O Si O Si O O O Si Si O O Si O O O O O O O O O O O O O O O Hf O O O Hf O O O Hf O O Hf O Hf O O O O Hf O O O Hf O O Hf O O Hf Hf Hf O O O Hf O Hf O O O O O Hf Hf Hf Hf O O O Hf Hf O O Hf O O O Hf Hf Hf O Hf O O O O O Y Y O O O O O Y O O O Mo O Y Y O Y O O Mo O", "tags": "00111100000110111001000110100110001110100111110011010100111110001101111012212111111212121221211121122221122121122121221212122111122212221121222111111111111111111111111", "positions_angstrom": [[3.377, 3.662, 6.037], [4.443, 4.417, 7.021], [7.208, 6.66, 9.203], [9.858, 5.142, 12.953], [6.261, 4.193, 13.796], [10.047, 6.591, 12.252], [4.053, 10.207, 8.486], [3.452, 9.07, 7.483], [10.32, 10.194, 5.85], [0.429, 7.787, 7.134], [9.6, 4.135, 7.348], [2.545, 9.503, 12.247], [4.022, 0.467, 9.89], [0.727, 4.237, 5.393], [4.451, 2.988, 17.093], [5.041, 3.505, 10.991], [0.323, 7.777, 11.496], [1.226, 7.245, 8.482], [0.24, 4.218, 8.467], [2.118, 2.383, 12.271], [5.361, 7.169, 6.965], [0.87, 9.965, 8.305], [9.397, 2.346, 5.36], [8.59, 9.231, 10.461], [0.784, 1.113, 10.216], [4.699, 8.564, 6.579], [7.892, 2.172, 10.541], [9.644, 3.925, 5.762], [10.428, 0.563, 8.98], [1.766, 8.079, 12.205], [9.051, 10.354, 9.399], [4.219, 6.012, 6.898], [7.773, 5.666, 7.993], [6.551, 6.678, 5.973], [0.936, 1.388, 11.813], [3.453, 4.553, 13.188], [10.086, 3.636, 9.85], [0.819, 9.331, 6.805], [3.035, 3.221, 16.294], [2.749, 7.837, 8.32], [1.814, 3.294, 6.24], [8.21, 7.887, 9.65], [8.781, 4.301, 12.022], [4.777, 1.684, 14.589], [1.903, 0.311, 17.026], [2.261, 4.0, 12.273], [6.019, 4.172, 6.628], [0.948, 5.666, 8.578], [6.896, 1.021, 11.156], [5.522, 0.814, 10.376], [9.992, 1.498, 7.727], [9.768, 9.003, 11.55], [1.41, 1.772, 5.829], [3.799, 3.406, 9.998], [2.364, 9.515, 6.354], [7.235, 5.285, 6.483], [0.854, 4.533, 12.837], [3.289, 1.886, 9.762], [0.658, 7.672, 9.928], [9.166, 3.046, 11.076], [4.511, 8.306, 14.255], [4.112, 3.984, 8.546], [5.928, 7.349, 8.493], [10.37, 1.303, 6.146], [4.811, 6.842, 13.668], [6.745, 5.946, 10.538], [1.483, 3.366, 7.838], [7.433, 10.0, 11.289], [3.211, 9.965, 10.863], [5.033, 6.553, 16.895], [2.61, 4.341, 10.7], [8.346, 4.826, 5.367], [10.187, 6.868, 18.822], [3.388, 5.348, 22.823], [10.386, 0.097, 22.82], [8.64, 1.483, 20.994], [6.886, 7.876, 22.632], [10.155, 9.328, 18.679], [4.902, 1.447, 17.265], [3.148, 7.97, 20.494], [8.853, 3.977, 20.48], [1.64, 1.564, 21.042], [0.548, 7.902, 16.199], [10.387, 3.874, 24.208], [1.543, 6.771, 21.024], [8.636, 2.58, 24.58], [1.618, 3.733, 19.766], [1.637, 1.211, 23.102], [9.72, 4.354, 17.715], [5.136, 7.833, 24.588], [3.388, 3.873, 24.205], [3.489, 6.477, 19.086], [5.139, 1.21, 23.102], [6.941, 4.306, 18.82], [8.404, 6.637, 16.948], [4.087, 3.699, 18.545], [3.386, 2.622, 22.619], [5.278, 0.248, 19.012], [5.24, 1.494, 20.863], [1.641, 5.021, 24.639], [3.387, 0.095, 22.817], [8.637, 6.466, 23.12], [1.636, 2.58, 24.573], [6.848, 6.821, 19.036], [8.608, 5.515, 19.184], [8.637, 10.277, 24.636], [10.388, 5.35, 22.827], [6.789, 8.162, 20.547], [10.386, 9.13, 24.215], [10.437, 8.05, 20.56], [1.372, 0.063, 12.643], [5.137, 2.579, 24.574], [10.38, 2.626, 22.621], [5.226, 5.463, 19.316], [5.138, 5.02, 24.638], [8.627, 0.202, 19.402], [10.378, 7.877, 22.634], [8.634, 7.834, 24.594], [4.957, 9.191, 20.373], [6.886, 2.624, 22.62], [8.643, 6.68, 20.942], [8.636, 1.213, 23.105], [6.924, 2.899, 20.462], [5.139, 6.462, 23.116], [6.888, 3.872, 24.208], [3.335, 1.011, 19.286], [1.489, 9.349, 20.751], [7.03, 1.474, 19.006], [3.242, 7.513, 17.263], [3.387, 9.129, 24.212], [6.889, 5.349, 22.824], [1.638, 10.276, 24.633], [0.001, 2.723, 20.527], [5.136, 10.275, 24.634], [1.634, 7.834, 24.586], [8.639, 5.022, 24.64], [3.42, 2.669, 20.456], [1.556, 0.067, 18.922], [6.887, 9.128, 24.214], [10.346, 1.372, 19.021], [1.637, 6.463, 23.116], [6.888, 0.095, 22.82], [3.385, 7.873, 22.631], [7.024, 9.466, 18.826], [5.186, 6.719, 20.996], [9.984, 2.048, 12.106], [8.203, 4.451, 16.122], [4.022, 5.174, 15.202], [3.802, 9.445, 13.277], [9.311, 5.083, 14.459], [2.358, 5.861, 16.538], [5.156, 4.019, 20.749], [2.377, 8.665, 18.653], [3.675, 0.099, 15.912], [6.744, 1.541, 12.72], [8.634, 9.252, 20.789], [8.615, 9.217, 16.587], [9.722, 8.003, 17.233], [7.632, 2.302, 15.345], [6.512, 8.231, 16.898], [1.503, 4.26, 17.634], [5.743, 9.024, 14.994], [5.442, 5.287, 12.019], [5.563, 3.822, 16.225], [3.3, 8.292, 15.387], [6.298, 2.452, 14.221], [4.661, 9.348, 17.542]]}, "structure_after_r2SCAN": {"cell_angstrom": [10.5, 10.5, 30.0], "elements": "O Si Si Si O O O Si O O O Si Si O Si O Si Si Si O Si O O Si O O O Si Si O O O O O Si O O Si O O Si O O O O Si O O Si O O O O Si O Si O O O Si Si O O Si O O O O O O O O O O O O O O O Hf O O O Hf O O O Hf O O Hf O Hf O O O O Hf O O O Hf O O Hf O O Hf Hf Hf O O O Hf O Hf O O O O O Hf Hf Hf Hf O O O Hf Hf O O Hf O O O Hf Hf Hf O Hf O O O O O Y Y O O O O O Y O O O Mo O Y Y O Y O O Mo O", "tags": "00111100000110111001000110100110001110100111110011010100111110001101111012212111111212121221211121122221122121122121221212122111122212221121222111111111111111111111111", "positions_angstrom": [[3.377, 3.662, 6.037], [4.443, 4.417, 7.021], [7.208, 6.66, 9.201], [9.822, 5.165, 12.94], [6.17, 4.241, 13.791], [10.016, 6.612, 12.236], [4.053, 10.207, 8.486], [3.452, 9.07, 7.483], [10.32, 10.194, 5.85], [0.429, 7.787, 7.134], [9.6, 4.135, 7.348], [2.518, 9.532, 12.246], [4.012, 0.484, 9.882], [0.727, 4.237, 5.393], [4.427, 3.05, 17.109], [5.005, 3.545, 11.012], [0.304, 7.795, 11.487], [1.226, 7.245, 8.482], [0.24, 4.218, 8.467], [2.091, 2.401, 12.284], [5.361, 7.169, 6.965], [0.87, 9.965, 8.305], [9.397, 2.346, 5.36], [8.578, 9.243, 10.456], [0.774, 1.113, 10.224], [4.699, 8.564, 6.579], [7.888, 2.189, 10.523], [9.644, 3.925, 5.762], [10.428, 0.563, 8.98], [1.746, 8.104, 12.197], [9.052, 10.351, 9.392], [4.219, 6.012, 6.898], [7.773, 5.666, 7.993], [6.551, 6.678, 5.973], [0.912, 1.402, 11.817], [3.404, 4.589, 13.194], [10.096, 3.644, 9.858], [0.819, 9.331, 6.805], [3.034, 3.266, 16.271], [2.749, 7.837, 8.32], [1.814, 3.294, 6.24], [8.202, 7.891, 9.659], [8.759, 4.313, 12.011], [4.774, 1.726, 14.605], [1.876, 0.392, 17.018], [2.226, 4.018, 12.272], [6.019, 4.172, 6.628], [0.948, 5.666, 8.578], [6.889, 1.047, 11.135], [5.513, 0.842, 10.358], [9.992, 1.498, 7.727], [9.752, 9.022, 11.552], [1.41, 1.772, 5.829], [3.779, 3.422, 9.999], [2.364, 9.515, 6.354], [7.235, 5.285, 6.483], [0.814, 4.549, 12.825], [3.274, 1.9, 9.767], [0.645, 7.684, 9.922], [9.158, 3.061, 11.067], [4.465, 8.357, 14.274], [4.112, 3.984, 8.546], [5.928, 7.349, 8.493], [10.37, 1.303, 6.146], [4.762, 6.889, 13.695], [6.745, 5.949, 10.542], [1.483, 3.366, 7.838], [7.422, 10.025, 11.279], [3.204, 9.992, 10.871], [4.965, 6.614, 16.888], [2.581, 4.35, 10.698], [8.346, 4.826, 5.367], [10.121, 6.926, 18.84], [3.325, 5.444, 22.843], [10.324, 0.193, 22.84], [8.585, 1.567, 21.008], [6.824, 7.972, 22.653], [10.084, 9.38, 18.686], [4.85, 1.505, 17.301], [3.079, 8.059, 20.509], [8.812, 4.056, 20.483], [1.584, 1.672, 21.076], [0.508, 7.946, 16.242], [10.325, 3.97, 24.229], [1.481, 6.854, 21.038], [8.573, 2.677, 24.6], [1.546, 3.774, 19.717], [1.574, 1.307, 23.123], [9.654, 4.393, 17.715], [5.074, 7.929, 24.608], [3.325, 3.969, 24.226], [3.456, 6.572, 19.105], [5.076, 1.306, 23.123], [6.877, 4.37, 18.872], [8.345, 6.663, 16.975], [4.037, 3.758, 18.554], [3.323, 2.718, 22.639], [5.213, 0.313, 19.039], [5.175, 1.573, 20.875], [1.578, 5.117, 24.66], [3.324, 0.191, 22.837], [8.574, 6.562, 23.14], [1.574, 2.676, 24.594], [6.774, 6.895, 19.041], [8.543, 5.587, 19.191], [8.575, 10.373, 24.657], [10.325, 5.446, 22.847], [6.732, 8.223, 20.563], [10.324, 9.226, 24.235], [10.376, 8.125, 20.574], [1.347, 0.083, 12.658], [5.075, 2.675, 24.595], [10.317, 2.722, 22.642], [5.163, 5.531, 19.346], [5.075, 5.116, 24.658], [8.568, 0.268, 19.422], [10.316, 7.973, 22.654], [8.572, 7.93, 24.615], [4.886, 9.255, 20.394], [6.823, 2.72, 22.64], [8.565, 6.762, 20.95], [8.574, 1.31, 23.125], [6.862, 2.968, 20.484], [5.077, 6.558, 23.136], [6.826, 3.969, 24.228], [3.264, 1.069, 19.318], [1.426, 9.433, 20.758], [6.969, 1.542, 19.036], [3.164, 7.559, 17.268], [3.325, 9.225, 24.232], [6.827, 5.445, 22.845], [1.576, 10.372, 24.654], [-0.059, 2.785, 20.538], [5.074, 10.372, 24.655], [1.572, 7.93, 24.607], [8.576, 5.118, 24.661], [3.349, 2.739, 20.466], [1.498, 0.124, 18.893], [6.825, 9.224, 24.234], [10.293, 1.419, 19.041], [1.575, 6.559, 23.137], [6.826, 0.192, 22.84], [3.322, 7.97, 22.652], [6.956, 9.532, 18.859], [5.147, 6.787, 21.022], [9.962, 2.062, 12.106], [8.153, 4.494, 16.121], [4.004, 5.215, 15.207], [3.766, 9.478, 13.282], [9.262, 5.128, 14.444], [2.321, 5.884, 16.548], [5.08, 4.091, 20.778], [2.29, 8.717, 18.658], [3.655, 0.166, 15.91], [6.72, 1.581, 12.693], [8.576, 9.337, 20.816], [8.55, 9.247, 16.575], [9.655, 8.053, 17.245], [7.609, 2.36, 15.319], [6.444, 8.292, 16.934], [1.433, 4.257, 17.573], [5.686, 9.084, 15.021], [5.389, 5.356, 12.002], [5.561, 3.886, 16.276], [3.254, 8.354, 15.404], [6.279, 2.496, 14.19], [4.595, 9.399, 17.569]]}, "run_times": ["melt and quench of 2 cells with the learned potential PET-MAD, 64 runs (167 atoms): 3,238 to 5,527 s each on 4 vCPUs (AMD EPYC, Intel Xeon).", "r²SCAN relaxation, 128 runs (167 atoms): 131 to 953 s each on 16 vCPUs (AMD EPYC, Intel Xeon).", "HSE06 single point, 4 runs (167 atoms): 482 to 805 s each on 16 vCPUs (AMD EPYC, Intel Xeon)."]}